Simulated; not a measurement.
{"reaction": "AsPhCl2 → AsCl2 + Ph", "what": "Loss of Ph from dichloro(phenyl)arsine as a radical, in the gas", "ligands": {"Ph": "phenyl"}, "about": "Each species is calculated as one uncharged molecule in vacuum, in its lowest form found, whatever its form in a real solid, liquid or vapour. Molecules are chosen to fill series, and some have never been made.", "series": ["Loss of Ph from MPhCl2 as a radical, in the gas", "Loss of X from AsCl2X as a radical, in the gas", "Loss of Ph from AsPhZ2 as a radical, in the gas"], "method": {"program": "The DFT code, in Gaussian basis sets, with all electrons and scalar relativity (X2C).", "structures": "Shapes, conformers and spins were searched with the learned potential OrbMol-v2. The lowest few of each spin were then relaxed in PBE0-D3(BJ), which also gave the harmonic vibrations. That used x2c-TZVPPall on C and H, and the energies' basis on other atoms.", "energies": "Single points on those structures, each with a search for lower electronic states, in x2c-TZVPPall (quadruple zeta from K on) with added diffuse functions, and with no counterpoise correction. Open shells are unrestricted, and so is a singlet where that lowers it. Each species has the spin that is lowest in ωB97M-V, which is the main method. ωB97M(2) is a double hybrid.", "CCSD(T)": "On restricted Hartree–Fock orbitals, in x2c-TZVPPall, plus MP2's change on going to x2c-QZVPPall with added diffuse functions. Hf to Hg instead have cc-pwCVTZ-PP and cc-pwCVQZ-PP, with core potentials. The valence is correlated, with any shells just under it, and the rest is frozen. It isn't extrapolated to a complete basis.", "thermal_terms": "An ideal gas at 1 bar, of rigid rotors with PBE0-D3(BJ)'s unscaled harmonic vibrations. The entropy of modes under about 100 cm⁻¹ is damped by Grimme's formula. Only one conformer counts, so entropies and free energies of floppy molecules are rough. All the methods share these terms, and the spin–orbit shift.", "charges_and_bond_orders": "Intrinsic charges and spin populations come from the DFT code's own form of intrinsic atomic orbitals, and bond orders are Wiberg–Mayer indices in similar orbitals.", "spin_orbit_coupling": "Only degenerate radicals' first-order lowering is counted, from their PBE0 orbitals, or for a free atom from the DFT code's built-in PBE atom."}, "check_against_measurements": "This reaction counts as unchecked, as the check had too few cases like it. On 36 measured main-group bond enthalpies (nearly all to H, halogens or alkyls, and none of them to Ga or In), ωB97M-V is off by a mean of 10 kJ/mol (3.1%), and passes the marks that were set beforehand.", "check_of_the_search": "Of 139 random reactions that were searched again, with 2.5 times the effort and other random starts, 0 of 263 species and 2 of 32 saddles came out over 4 kJ/mol lower. The largest fall in a barrier was 41 kJ/mol (13%). The reaction enthalpies moved by a mean of 0.1 kJ/mol (0.04%). That leaves out 1 whose repeat hadn't ended.", "products_less_reactants": {"enthalpy_at_298_K_kJ_per_mol": {"ωB97M-V": 300.7, "PBE0-D3(BJ)": 293.6, "r²SCAN-D4": 276.1, "ωB97M(2)": 312.0, "CCSD(T)": 304.2}, "agreement": "The 5 values agree on its sign. They span 36 kJ/mol, or 12% of ωB97M-V's.", "its_parts_kJ_per_mol": {"ωB97M-V electronic energy": 309.9, "spin–orbit shift": 0.0, "PBE0-D3(BJ) zero-point energy": -9.4, "heating to 298 K": 0.2}, "PBE0-D3(BJ)_entropy_at_298_K_J_per_mol_K": 181, "ωB97M-V_Gibbs_energy_at_1_bar_kJ_per_mol": {"298 K": 247, "500 K": 209, "700 K": 171}, "D3(BJ)_dispersion's_part_of_PBE0's_value_kJ_per_mol": 16.3}, "the_broken_bond_in_PBE0-D3(BJ)": {"ligand": "Ph", "distances_Å": {"As–C": 1.937}, "bond_order": 0.95, "relaxed_force_constant_N_per_m": 261, "ligand's_intrinsic_charge_e": -0.13, "ligand's_Bader_charge_e": -0.25, "electronic_energy_to_part_the_unrelaxed_fragments_kJ_per_mol": 311, "their_relaxation_afterwards_kJ_per_mol": {"the rest": -2, "the ligand": -7}}, "ceilings_on_the_rate": {"method": "A rough ceiling, as no path was searched: the equilibrium constant, times the rate at which the two products would rejoin if every collision of hard spheres 5 Å across did so, and at most kT/h. A barrier to rejoining, a change of spin or the need to line up makes the real rate lower, perhaps by powers of ten. It's the forward rate alone, in the high-pressure limit, so a small molecule at a reactor's pressure can be far slower, and a surface far faster. The rates aren't checked against measurements, and an error of 10 kJ/mol changes one 8-fold at 300 °C. The methods share their entropies, whose error can be tenfold too, and isn't in the spread.", "200 °C": {"log10_of_the_rate_per_s": {"ωB97M-V": -13.9, "PBE0-D3(BJ)": -13.1, "r²SCAN-D4": -11.1, "ωB97M(2)": -15.1, "CCSD(T)": -14.2}, "spread_across_methods_in_powers_of_ten": 4.0, "in_ωB97M-V": {"set_by": "the products' parting", "ΔH_kJ_per_mol": 299, "log10_of_the_prefactor_of_exp(−ΔH/RT)_per_s": 19.1}}, "300 °C": {"log10_of_the_rate_per_s": {"ωB97M-V": -8.1, "PBE0-D3(BJ)": -7.4, "r²SCAN-D4": -5.8, "ωB97M(2)": -9.1, "CCSD(T)": -8.4}, "spread_across_methods_in_powers_of_ten": 3.3, "in_ωB97M-V": {"set_by": "the products' parting", "ΔH_kJ_per_mol": 297, "log10_of_the_prefactor_of_exp(−ΔH/RT)_per_s": 19.0}}, "400 °C": {"log10_of_the_rate_per_s": {"ωB97M-V": -4.0, "PBE0-D3(BJ)": -3.5, "r²SCAN-D4": -2.1, "ωB97M(2)": -4.9, "CCSD(T)": -4.3}, "spread_across_methods_in_powers_of_ten": 2.8, "in_ωB97M-V": {"set_by": "the products' parting", "ΔH_kJ_per_mol": 296, "log10_of_the_prefactor_of_exp(−ΔH/RT)_per_s": 19.0}}}, "species": [{"species": "AsPhCl2", "name": "dichloro(phenyl)arsine", "formula": "C6H5AsCl2", "spin": "singlet", "starts_relaxed": {"by the learned potential": 24, "by DFT, until clearly higher": 1}, "in_PBE0-D3(BJ)": {"bonds_to_the_centre": [{"ligand": "Ph", "count": 1, "distances_Å": {"As–C": 1.937}, "bond_order": 0.95, "relaxed_force_constant_N_per_m": 261, "ligand's_intrinsic_charge_e": -0.13}, {"ligand": "Cl", "count": 2, "distances_Å": {"As–Cl": 2.185}, "bond_order": 0.89, "relaxed_force_constant_N_per_m": 214, "ligand's_intrinsic_charge_e": -0.3}], "angles_degrees": {"C–As–Cl": [98], "Cl–As–Cl": [99]}, "centre's_charge_e": {"intrinsic": 0.73, "Bader": 1.23}, "dipole_moment_D": 3.23, "highest_filled_level_eV": -7.79, "orbital_gap_eV": 6.01, "zero_point_energy_kJ_per_mol": 245.9, "entropy_at_298_K_J_per_mol_K": 408, "strongest_harmonic_infrared_bands_[cm⁻¹,km/mol]": [[316, 24], [382, 73], [405, 40], [713, 34], [761, 33]], "atoms_Å": "As 0.000 0.000 0.000; C 0.775 -0.305 -2.827; C 0.766 -0.974 -4.038; C 0.054 -2.160 -4.176; C -0.651 -2.681 -3.103; C -0.644 -2.013 -1.886; C 0.069 -0.829 -1.750; H 1.329 0.619 -2.714; H 1.315 -0.571 -4.880; H 0.051 -2.679 -5.127; H -1.205 -3.605 -3.211; H -1.196 -2.421 -1.045; Cl -0.524 2.022 -0.642; Cl 2.146 0.298 0.287"}}, {"species": "AsCl2", "name": "arsenic dichloride", "formula": "AsCl2", "spin": "doublet", "⟨S²⟩_in_ωB97M-V": 0.753, "starts_relaxed": {"by the learned potential": 8, "by DFT, until clearly higher": 3}, "in_PBE0-D3(BJ)": {"bonds_to_the_centre": [{"ligand": "Cl", "count": 2, "distances_Å": {"As–Cl": 2.158}, "bond_order": 1.02, "relaxed_force_constant_N_per_m": 240, "ligand's_intrinsic_charge_e": -0.25}], "angles_degrees": {"Cl–As–Cl": [101]}, "centre's_charge_e": {"intrinsic": 0.51, "Bader": 0.94}, "centre's_intrinsic_spin_population": 0.87, "dipole_moment_D": 1.55, "highest_filled_level_eV": -6.62, "orbital_gap_eV": 3.27, "zero_point_energy_kJ_per_mol": 5.9, "entropy_at_298_K_J_per_mol_K": 300, "strongest_harmonic_infrared_bands_[cm⁻¹,km/mol]": [[161, 1], [402, 94], [425, 27]], "atoms_Å": "As 0.000 0.000 0.000; Cl -0.636 -0.340 2.035; Cl 1.791 -1.202 -0.069"}}, {"species": "Ph", "name": "phenyl radical", "formula": "C6H5", "smiles": "[c]1ccccc1", "spin": "doublet", "⟨S²⟩_in_ωB97M-V": 0.759}], "run_times": ["search over shapes, conformers and spins, with the learned potential OrbMol-v2, 3 runs (3 to 14 atoms): 11 to 74 s each on 4 vCPUs (AMD EPYC).", "PBE0-D3(BJ) relaxations and vibrations, in the DFT code (14 atoms): 147 s on 8 vCPUs (AMD EPYC).", "single points in four functionals, with PBE0's charges and bond orders, in the DFT code (14 atoms): 99 s on 8 vCPUs (AMD EPYC).", "PBE0-D3(BJ) relaxations and vibrations, in the DFT code, 2 runs (3 to 11 atoms): 28 to 106 s each on 4 vCPUs (AMD EPYC).", "single points in four functionals, with PBE0's charges and bond orders, in the DFT code, 2 runs (3 to 11 atoms): 32 to 41 s each on 4 vCPUs (AMD EPYC).", "CCSD(T) in a triple-zeta basis, and MP2 in a quadruple-zeta one, in the DFT code, 2 runs (11 to 14 atoms): 76 to 336 s each on 16 vCPUs (AMD EPYC).", "CCSD(T) in a triple-zeta basis, and MP2 in a quadruple-zeta one, in the DFT code (3 atoms): 23 s on 4 vCPUs (AMD EPYC).", "PBE0-D3(BJ) single points of the two unrelaxed fragments, in the DFT code (3 atoms): 7 s on 4 vCPUs (AMD EPYC)."]}